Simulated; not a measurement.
{"film": "amorphous TiSi₂O₆", "guest": "Tl", "method": "Plane-wave PAW DFT in our DFT code, at Γ, in fixed periodic cells with one added atom of the guest. Many starts were proposed by a learned potential, and r²SCAN found every structure here, with a cutoff of 330 eV, coarse grids and a held total spin. Energies are single points at those structures, with a free spin and the program's search for lower electronic states, in r²SCAN, r²SCAN+rVV10 and PBEsol at 570 eV, and in HSE06 and DD-PBE0 at 510 eV. (The cutoffs are smooth, and the program's warnings quote their upper ends, 10% higher.) Another method may prefer another site, spin or path than r²SCAN's. DD-PBE0 is PBE0 with 1/ε∞ of exact exchange, here 0.37. A full shell with a wide gap was tested for a magnetic state only in r²SCAN. There is no spin–orbit coupling, and no thermal or zero-point term. A cell's highest filled and lowest empty Kohn–Sham levels are given where they lie at the guest, shifted for its images, which can put them outside the gap.", "cells": "The film is modelled by 5 periodic cells, with no surface, which were chosen from 8 for a low energy and a wide gap. They were quenched from the melt, with springs to keep hot anions from pairing: 3 by the learned potential NEP89, under 1 GPa, at a median of about 10 K/ps and 2 by the learned potential PET-MAD-S 1.6 at a median of about 300 K/ps. The learned potential PET-MAD-S 1.6 then annealed each briefly and kept whichever of 210 or more local disturbances lowered it, and r²SCAN+rVV10 relaxed it to zero stress. This record uses 2 of them.", "check_against_measurements": "We found no measured energy of solution or charge level to check these against. Ten ions' bonds in silica, two silicate glasses and As₂Se₃ were a mean of 3.7% from those in X-ray absorption, and mostly too long, which missed our mark of 3%. The measured ions have compensating charges nearby, which these lack, and six are in a glass of another composition.", "known_errors": "Cells scatter by a median 0.14 eV, and in 10 trials another seed's first search moved the stablest energy by a mean of 0.15 eV (each about 6% of a typical one), and at worst by 0.65 eV. In cells four times as large, 9 energies at charge +1 moved by a mean of 0.02 eV (about 1%), 16 at +2 by 0.10 eV (2%), and 10 at higher charges by 0.25 eV (5%), and at worst by 0.53 eV. About a tenth of charged sites have a potential that is centred away from the guest, and can be further off. VASP's r²SCAN, at the same structures, differed from 21 energies of solution by a mean of 0.04 eV (1.5%). A search twice as hard found a site over 0.1 eV lower for 16 of 81 charges, and ended that much higher for 3. Real films have rarer and deeper sites, and other defects, than a few small cells do, and their density may differ.", "film_alone": {"atoms_in_a_cell": {"O": 72, "Si": 24, "Ti": 12}, "density_g_per_cm3": 2.47, "r²SCAN_permittivity_at_Γ_as_a_median_of_three_cells": {"static": 5.7, "optical": 2.7}, "gap_at_Γ_eV": {"r²SCAN": 3.78, "r²SCAN+rVV10": 3.78, "PBEsol": 3.38, "HSE06": 5.08, "DD-PBE0": 7.1}}, "definitions": "An energy of solution is that of moving one atom from its own crystal (hcp Tl, relaxed in each semilocal method on a dense mesh), or from the vacuum, to the lowest site found in a cell. Any electrons go to or from the middle of that method's gap. A real contact sets another Fermi level, and each eV higher adds the charge × 1 eV, so a negative energy needn't mean that the metal dissolves. A charge is the whole cell's, and needn't be the guest's oxidation state. Its images are corrected by Kumagai and Oba's scheme. Charges from 0 to +3 were tried. A learned potential relaxed over 100 starts in a cell, in its voids and its bonds, and at each charge r²SCAN relaxed the lowest few and some others. In cell 1 r²SCAN also started from low sites found there for Ir, In and Fe. In cell 2 r²SCAN also started from low sites found there for Sb, Pt and La. The guest replaces no atom, so a slow reaction with the film could end lower. A charge has values only if r²SCAN leaves no loose electron, hole or spin in the film in at least half of the cells, though the film's own bonds may take up or give a pair of electrons. A level under 0 or over the gap lies in a band. Two of the film's atoms count as bonded up to 0.33 Å over their covalent radii's sum, unless both are Si, Ge, B or P and they share two or more N, O or C neighbours. A bond is listed as broken or made only if their distance also changes by over 0.5 Å, and a metal's contacts with metals, Si or Ge aren't listed.", "stablest_charge_at_mid-gap": {"r²SCAN": "+1", "r²SCAN+rVV10": "+1", "PBEsol": "+1", "HSE06": "+1", "DD-PBE0": "+1"}, "its_mean_energy_of_solution_eV": {"from_its_crystal": {"r²SCAN": -1.43, "r²SCAN+rVV10": -1.54, "PBEsol": -1.05}, "from_the_free_atom": {"r²SCAN": -3.51, "r²SCAN+rVV10": -3.89, "PBEsol": -3.43, "HSE06": -3.29, "DD-PBE0": -3.43}}, "references'_moments_μB": {"the_free_atom": 1.0}, "mean_charge_levels_over_the_valence_edge_eV": {"r²SCAN": {"+3/+1": -0.07}, "r²SCAN+rVV10": {"+3/+1": -0.05}, "PBEsol": {"+3/+1": -0.2}, "HSE06": {"+3/+1": 0.67}, "DD-PBE0": {"+3/+1": 1.82}}, "methods_agree_on": {"the_stablest_charge": true, "the_sign_from_its_crystal": true, "the_sign_from_the_free_atom": true}, "by_charge": {"+1": {"mean_from_its_crystal_eV": {"r²SCAN": -1.43, "r²SCAN+rVV10": -1.54, "PBEsol": -1.05}, "mean_from_the_free_atom_eV": {"r²SCAN": -3.51, "r²SCAN+rVV10": -3.89, "PBEsol": -3.43, "HSE06": -3.29, "DD-PBE0": -3.43}, "r²SCAN_lowest_sites": {"cell 1": {"from_its_crystal_eV": -1.32, "charge_correction_in_that_eV": 0.26, "film's_bonds_changed": {"made": {"Ti–O": 1}}, "neighbours_Å": "none (the nearest is O at 2.92)", "guest's_Bader_charge_e": 0.87, "cell's_moment_μB": 0, "atoms_within_3.6_Å_of_the_guest_xyz": "O -2.04 1.91 0.87; O -1.41 -2.68 0.25; O -0.77 0.76 2.84; O 1.97 -2.22 0.76; O -0.36 -1.78 2.47; O 2.56 0.12 1.81; O -1.77 -0.09 -2.67; O 0.70 -2.86 -1.43; O 2.16 2.58 1.07"}, "cell 2": {"from_its_crystal_eV": -1.54, "charge_correction_in_that_eV": 0.31, "film's_bonds_changed": "none", "neighbours_Å": "none (the nearest is O at 2.80)", "guest's_Bader_charge_e": 0.87, "cell's_moment_μB": 0, "atoms_within_3.6_Å_of_the_guest_xyz": "O 0.75 2.69 -0.26; O 0.55 1.25 2.52; O 2.83 0.00 -0.55; O -0.86 -1.02 2.60; Si -0.29 0.23 3.46; O -0.13 -0.91 -3.40; O -0.23 -3.40 1.07"}}}, "+3": {"mean_from_its_crystal_eV": {"r²SCAN": 2.49, "r²SCAN+rVV10": 2.35, "PBEsol": 2.72}, "mean_from_the_free_atom_eV": {"r²SCAN": 0.4, "r²SCAN+rVV10": -0.01, "PBEsol": 0.34, "HSE06": 0.44, "DD-PBE0": 0.04}, "r²SCAN_lowest_sites": {"cell 1": {"from_its_crystal_eV": 2.14, "charge_correction_in_that_eV": 1.83, "film's_bonds_changed": {"broken": {"Si–O": 1, "Ti–O": 2}, "made": {"Ti–O": 4}}, "neighbours_Å": "O 2.01, O 2.02, O 2.41, O 2.49, O 2.68", "guest's_Bader_charge_e": 1.69, "cell's_moment_μB": 0, "lowest_empty_level": {"over_the_film's_valence_edge_eV": 1.25, "share_on_the_guest": 0.36}, "atoms_within_3.6_Å_of_the_guest_xyz": "O 1.78 0.59 0.74; O -1.63 -1.17 -0.25; O 1.07 -0.81 -2.00; O 0.56 -1.48 1.92; O -1.76 1.62 -1.21; O 0.62 -2.92 -0.56; Si 0.68 -2.41 -2.08; O -1.86 2.43 1.29; Si -3.12 -1.07 0.43; Si -2.79 1.88 0.07; O 1.58 1.89 -2.36; Si 1.34 -0.64 3.07; Si 2.80 1.84 1.01; Ti 0.45 -3.29 1.22; O -3.47 0.50 0.54"}, "cell 2": {"from_its_crystal_eV": 2.83, "charge_correction_in_that_eV": 2.08, "film's_bonds_changed": {"broken": {"Ti–O": 2}, "made": {"Ti–O": 5}}, "neighbours_Å": "O 2.07, O 2.10, O 2.11, O 2.59", "guest's_Bader_charge_e": 1.75, "cell's_moment_μB": 0, "lowest_empty_level": {"over_the_film's_valence_edge_eV": 0.42, "share_on_the_guest": 0.41}, "atoms_within_3.6_Å_of_the_guest_xyz": "O -0.94 1.80 -0.39; O 1.68 -0.38 1.20; O -0.94 -1.85 -0.37; O -1.50 -0.11 -2.11; Si 2.38 0.64 2.31; Ti -2.59 1.30 -1.77; Si -0.68 3.30 -0.98; Ti -2.31 -1.80 -2.02; O -3.48 0.71 -0.32"}}}}, "charges_with_no_value": {"0": "In r²SCAN an electron lies in the film, away from the guest, in most or all of the cells.", "+2": "In r²SCAN a hole lies in the film, or in a new bond between its anions, in most or all of the cells."}, "doubts": ["Some of these results are doubtful; see the notes after them."], "notes_on_the_results": {"doubts": ["At charge +3 in cell 1, the film ends 0.06 eV lower in r²SCAN once the guest is taken out again, and that gain isn't counted."]}, "run_times": ["the guest's starting places, by geometry alone, 2 runs: 10 to 12 s each on 4 vCPUs (AMD EPYC 9755).", "relaxations with a learned potential, and not DFT, 16 runs (109 atoms): 4 to 31 s each on one shared H100.", "relaxations at each charge, in r²SCAN at the searches' cutoff, in our DFT code, 2 runs (109 atoms): 57 to 66 s each on one H100.", "relaxations at each charge, in r²SCAN at the searches' cutoff, in our DFT code, 4 runs (109 atoms): 258 to 866 s each on 4 vCPUs (AMD EPYC 9755).", "relaxations of the film with the guest taken out, in r²SCAN at the searches' cutoff, in our DFT code, 3 runs (108 atoms): 232 to 498 s each on 4 vCPUs (AMD EPYC 9755).", "single points in r²SCAN, with the search for lower states, in our DFT code, 3 runs (108 atoms): 102 to 212 s each on 8 vCPUs (AMD EPYC 9755).", "single points in r²SCAN, then r²SCAN+rVV10, then PBEsol, with the search for lower states, in our DFT code, 6 runs (108 to 109 atoms): 96 to 297 s each on 8 vCPUs (AMD EPYC, AMD EPYC 9755).", "single points in HSE06, then DD-PBE0, with the search for lower states, in our DFT code, 2 runs (108 atoms): 19 to 23 s each on one H200.", "single points in HSE06, then DD-PBE0, with the search for lower states, in our DFT code, 4 runs (109 atoms): 17 to 28 s each on one H100.", "the free atom in r²SCAN, in our DFT code (1 atoms): 1,729 s on 8 vCPUs (Intel Xeon).", "the free atom in r²SCAN+rVV10, in our DFT code (1 atoms): 663 s on 8 vCPUs (AMD EPYC).", "the free atom in PBEsol, in our DFT code (1 atoms): 1,357 s on 8 vCPUs (Intel Xeon).", "the free atom in HSE06, in our DFT code (1 atoms): 475 s on 8 vCPUs (Intel Xeon).", "the free atom in DD-PBE0, in our DFT code (1 atoms): 495 s on 8 vCPUs (AMD EPYC 9755).", "the guest's own crystal, relaxed in r²SCAN, in our DFT code (2 atoms): 27 s on 8 vCPUs (AMD EPYC).", "the guest's own crystal, relaxed in r²SCAN+rVV10, in our DFT code (2 atoms): 35 s on 8 vCPUs (Intel Xeon).", "the guest's own crystal, relaxed in PBEsol, in our DFT code (2 atoms): 21 s on 8 vCPUs (Intel Xeon)."]}